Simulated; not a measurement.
{"formula": "MgVTeO6", "space_group": "P-31c", "property": "effective masses", "method": {"name": "r²SCAN without spin–orbit coupling or phonons, as the bare bands' conductivity masses, averaged over each edge's carriers at 300 K", "program": "The DFT code and BoltzTraP2 26.3.1"}, "notes": ["A carrier's mass is the harmonic mean over directions.", "The distance to the next band is the least at one k-point, among the states within 0.1 eV of the edge.", "The masses are averaged over magnetic domains.", "A density-of-states mass is that of one band with both spins which would hold as many carriers.", "The moments are held in their order, which a real crystal may have lost at 300 K. Another order, even of nearly the same energy, can halve or double a heavy mass.", "Values are capped at 50 mₑ. A heavier mass is only rough, and the interpolation's noise can make it far too light.", "Coordinates of k are in the reciprocal axes of the conventional cell.", "The remaining notes are on the crystal's structure and ground state.", "r²SCAN can choose the wrong magnetic order, or give one to a crystal that really has none."], "caution": "Some of these results are doubtful; see the notes after them.", "structure": {"cell": {"a": 5.038, "c": 9.031}, "sites": [["Mg", "2b", 0, 0, 0], ["V", "2c", "1/3", "2/3", 0.25], ["Te", "2d", "2/3", "1/3", 0.25], ["O", "12i", 0.0006, 0.3556, 0.6347]], "relaxed_in": "r²SCAN", "starting_structure": "a calculated one from the Alexandria database"}, "values": {"electron_mass_mₑ": 3.3, "electron_masses_by_direction_mₑ": {"in the ab plane": 2.2, "along c": "over 50"}, "electron_density_of_states_mass_mₑ": 6.3, "effective_density_of_conduction_states_at_300_K_per_cm3": 3.9e+20, "conduction_bottom_at": "near k = (0.17, 0, 0)", "distance_to_the_next_conduction_band_of_its_spin_eV": 0.0, "distance_to_the_conduction_bottom_of_the_other_spin_eV": 0.41, "hole_mass_mₑ": 6.3, "hole_masses_by_direction_mₑ": {"in the ab plane": 5.0, "along c": 14}, "hole_density_of_states_mass_mₑ": 8.8, "effective_density_of_valence_states_at_300_K_per_cm3": 6.6e+20, "valence_top_at": "near k = (0.65, −0.32, 0.18)", "distance_to_the_next_valence_band_of_its_spin_eV": 0.0, "distance_to_the_valence_top_of_the_other_spin_eV": 1.51}, "ground_state": {"method": "r²SCAN", "program": "dft", "energy_above_hull_meV_per_atom": 81, "magnetic_order": "ferromagnetic", "kind_of_order_is_decided_in_this_method": false}, "notes_on_the_results": {"notes": ["Electrons, whose edge lies at a point near k = (0.17, 0, 0): 2.21 mₑ in the ab plane and 99 along c, with a harmonic mean of 3.28. Their density-of-states mass, that of one band with both spins which would hold as many carriers as all their valleys do, is 6.26 mₑ. At the edge's own wavevector, the next band of its spin lies 0.03 eV higher. Among the states within 0.1 eV of the edge, that vertical distance falls to zero. The other spin's edge lies about 0.41 eV higher.", "HSE06 puts the conduction bottom at Γ, so the electrons' masses may differ from these.", "The gap of these bands, 0.73 eV, is well under HSE06's, 2.71, but HSE06 can overstate the gaps of such compounds, so either may be the nearer.", "The remaining notes are on the crystal's structure and ground state.", "The magnetic order is undecided, since the lowest states are too close to rank with confidence.", "The gap depends on the order: in r²SCAN and on the same k-points, another state, with opposed spins and no net moment, has a gap that is 0.05 eV wider.", "A distortion to a lower symmetry strains the crystal by up to 2.0% and shifts atoms by up to 0.05 Å, which is averaged out in the structure that is given.", "Without a U, the gap in r²SCAN of a compound with moments on an open d shell can be several times too narrow."], "on_the_method": {"known_error": "We have no test on magnets or on bands as narrow as its electrons' and holes', whose masses depend strongly on the functional, and whose real carriers often hop as small polarons."}}, "run_times": {"this_property": ["r²SCAN single point with band energies, 6 runs (18 atoms, 180 k-points, spin-polarised): from 13 s (bands at 2 k-points) to 45 s (bands at 320 k-points) on 16 vCPUs (AMD EPYC), summing to 3.0 min.", "BoltzTraP2, band interpolation and Boltzmann transport (18 atoms, 8 bands, 619 irreducible k-points): 11 s on 4 vCPUs (AMD EPYC).", "Together these used 49 vCPU-minutes."]}}